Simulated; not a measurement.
{"formula": "LuVO4", "space_group": "I4_1/amd", "property": "large polarons", "method": {"name": "r²SCAN, by Fröhlich's model and Feynman's solution of it, from the band masses, the Born charges and the vibrations at Γ", "program": "dft", "known_error": "In our tests on six simple semiconductors and halides, the electrons' coupling lay within 20% of the value that follows from measurements in five (listed by Devreese, arXiv:cond-mat/0004497) and was half of it in CuCl (whose measured phonon we took from memory), and holes, edges of d or f bands and compounds of Pb, Bi or Po weren't tested."}, "notes": ["r²SCAN puts lutetium's filled 4f level too high, which may make the holes too heavy. In our tests on 66 wide-gap oxides of Lu, their conductivity mass in r²SCAN was typically 1.5 times that on HSE06's bands, and in 20 it was over twice that.", "Masses are in electron masses, at the polar phonons' energy from each band edge, and α is the Fröhlich coupling. The model leaves out short-range forces, which can trap a carrier whatever its α.", "The remaining notes are on the crystal's structure and ground state.", "In our tests on thirteen oxides of pentavalent V, the gap in r²SCAN was from 13% narrower than the measured one to 30% wider, and more often wider."], "caution": "Some of these results are doubtful; see the notes after them.", "structure": {"origin_choice": 2, "cell": {"a": 7.017, "c": 6.214}, "sites": [["Lu", "4a", 0, 0.75, 0.125], ["V", "4b", 0, 0.25, 0.375], ["O", "16h", 0, 0.0632, 0.1995]], "relaxed_in": "r²SCAN", "starting_structure": "a measured one from the Crystallography Open Database"}, "values": {"electron_frohlich_coupling": 2.66, "electron_polaron_binding_meV": 167, "electron_polaron_mass_m_e": 2.1, "hole_frohlich_coupling": 6.26, "hole_polaron_binding_meV": null, "hole_polaron_mass_m_e": null, "mean_longitudinal_polar_phonon_meV": 60}, "ground_state": {"method": "r²SCAN", "program": "dft", "energy_above_hull_meV_per_atom": 0, "magnetic_order": "none"}, "notes_on_the_results": {"notes": ["ε∞ is 4.14 and ε₀ is 11.6, and 1/ε∞ − 1/ε₀, as a mean over directions, is 0.154. The longitudinal polar modes that screen most lie between 34 and 119 meV. One mean stands for them only roughly.", "Electrons, at Γ: the conductivity mass is 1.2, and α uses ⟨√m⟩² = 1.2. Summed over the polar modes, α is 2.66, and with a mean phonon of 60 meV the length √(ħ/2mω) is 7.2 Å. The polaron is bound by 167 meV, and its mass is 2.1.", "Holes, at Γ: the conductivity mass is 6.0, and α uses ⟨√m⟩² = 6.7. Summed over the polar modes, α is 6.26, and with a mean phonon of 60 meV the length √(ħ/2mω) is 3.1 Å. The polaron is bound by 426 meV, and its mass is 74. The polaron's binding and mass count as no value, since so strongly coupled a carrier may well trap itself and hop, which a large polaron's model doesn't describe."]}, "run_times": {"this_property": ["r²SCAN DFPT Γ-point phonons, permittivity and Born charges with their ground state (12 atoms, 4×4×4 k-mesh): 2.5 min on 16 vCPUs (AMD EPYC).", "r²SCAN single point with band energies (12 atoms, 4×4×4 k-mesh, bands at 49 k-points): 7 s on 4 vCPUs (AMD EPYC).", "Together these used 40 vCPU-minutes."]}}